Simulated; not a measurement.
{"formula": "La2MgIr3P4", "space_group": "P-4m2", "property": "plasma frequency and Fermi velocity", "method": {"name": "r²SCAN", "program": "The DFT code and BoltzTraP2 26.3.1", "known_error": "In our tests on 28 metals, its plasma frequencies missed the measured ones by 13% in the median and were mostly too high, most of all in the magnets Fe and FeSn, at 1.7 and 2.6 times the measured."}, "notes": ["BoltzTraP2 interpolated the bands from 288 irreducible k-points. The sums over the Fermi surface are at 300 K, without spin–orbit coupling. The plasma frequency is Drude's, unscreened. All electrons are taken to have one mean free path λ, which isn't calculated. Correlations that make electrons heavier are left out."], "values": {"plasma_frequency_eV": 4.02, "rms_fermi_velocity_1e5_m_per_s": 5.74, "resistivity_times_mean_free_path_1e-16_ohm_m2": 18.2, "lowest_plasma_frequency_eV": 2.68, "highest_plasma_frequency_eV": 4.54, "resistivity_times_mean_free_path_along_best_axis_1e-16_ohm_m2": 14.5, "resistivity_times_mean_free_path_along_worst_axis_1e-16_ohm_m2": 37.2}, "structure": {"cell": {"a": 4.245, "c": 9.836}, "sites": [["La", "2g", 0, 0.5, 0.2628], ["Mg", "1a", 0, 0, 0], ["Ir", "1b", 0.5, 0.5, 0], ["Ir", "2g", 0, 0.5, 0.6059], ["P", "1c", 0.5, 0.5, 0.5], ["P", "1d", 0, 0, 0.5], ["P", "2g", 0, 0.5, 0.8555]], "relaxed_in": "r²SCAN", "starting_structure": "a calculated one from the Alexandria database"}, "ground_state": {"method": "r²SCAN", "program": "dft", "energy_above_hull_meV_per_atom": 50, "magnetic_order": "none"}, "notes_on_the_results": {"notes": ["The plasma frequency is 4.54 eV in the ab plane and 2.68 along c, with a root mean square of 4.02. On their own k-mesh, these sums have 0.33 states per eV and atom at the Fermi level.", "The resistivity times λ is 14.5 × 10⁻¹⁶ Ω m² in the ab plane and 37.2 along c, with a harmonic mean of 18.2."]}, "run_times": {"this_property": ["r²SCAN single point with band energies (10 atoms, 256 k-points, bands at 56 k-points): 21 s on 4 vCPUs (AMD EPYC).", "r²SCAN single point with band energies, 4 runs (10 atoms, 256 k-points): from 12 s (bands at 126 k-points) to 19 s (bands at 320 k-points) on 16 vCPUs (AMD EPYC), summing to 62 s.", "BoltzTraP2, band interpolation and Boltzmann transport, 3 runs (10 atoms, 5 bands): from 5 s (56 irreducible k-points) to 7 s (288 irreducible k-points) on 4 vCPUs (AMD EPYC), summing to 18 s.", "Together these used 19 vCPU-minutes."]}}